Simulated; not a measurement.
{"formula": "Ba2Hf3O8", "space_group": "C2/m", "property": "dielectric response", "method": {"name": "r²SCAN perturbation theory, at 0 K", "program": "dft", "known_error": "In our tests against measurements, in r²SCAN, electronic permittivities under 5, in transition metals' compounds, were typically 10% off (4 crystals), and static ones under 20 were 4% off (85, mostly measured at room temperature)."}, "notes": ["The indices and the reflectance, at normal incidence, hold well below the gap and above the vibrations, and the polarisability is by Clausius and Mossotti's relation. A single permittivity is a mean over directions, and the single index and the reflectance follow from the mean electronic permittivity. The principal indices are listed lowest first, and the birefringence is their spread.", "Tensors have x along a and y in the plane of a and b, and a Born tensor is that of the atom at its site's listed position, with a row for each direction of the field. An element's sites are numbered in the structure's order.", "The listed frequencies are harmonic, at Γ and transverse, with each degenerate set given once. Stability away from Γ wasn't calculated.", "The values leave out spin–orbit coupling.", "The remaining notes are on the crystal's structure and ground state.", "The gap in r²SCAN is typically 20 to 30% too narrow, by our tests."], "values": {"static_permittivity": 15.6, "electronic_permittivity": 3.63, "ionic_permittivity": 12.0, "refractive_index": 1.9, "principal_refractive_indices": [1.831, 1.929, 1.953], "birefringence": 0.122, "reflectance_below_the_gap": 0.097, "electronic_polarisability_Å3_per_formula_unit": 23.8, "static_permittivity_tensor": [[12.6, 0, -2.0], [0, 19.7, 0], [-2.0, 0, 14.6]], "electronic_permittivity_tensor": [[3.36, 0, -0.06], [0, 3.81, 0], [-0.06, 0, 3.71]], "born_charges_e": [{"site": "Ba", "mean": 2.79, "tensor": [[3.33, 0, 0.36], [0, 2.42, 0], [0.45, 0, 2.6]]}, {"site": "Hf1", "mean": 4.89, "tensor": [[4.28, 0, -1.65], [0, 4.65, 0], [-1.97, 0, 5.75]]}, {"site": "Hf2", "mean": 4.61, "tensor": [[2.98, 0, -0.02], [0, 5.95, 0], [0, 0, 4.89]]}, {"site": "O1", "mean": -2.5, "tensor": [[-1.84, 0, 0.03], [0, -2.68, 0], [0.05, 0, -2.99]]}, {"site": "O2", "mean": -2.37, "tensor": [[-2.33, 0, 0.44], [0, -3.39, 0], [0.47, 0, -1.38]]}, {"site": "O3", "mean": -2.48, "tensor": [[-2.14, -0.63, 0.01], [-0.69, -2.32, 0.3], [0.01, 0.32, -3.0]]}], "infrared_active_frequencies_cm-1": [92, 97, 105, 134, 142, 216, 255, 267, 271, 297, 315, 418, 445, 455, 472, 489, 556, 624], "permittivity_that_each_adds": [0.04, 0.06, 0.14, 1.74, 1.51, 0.87, 0.98, 1.97, 2.45, 0.21, 0.33, 1.02, 0.29, 0.05, 0.02, 0.27, 0.06, 0.01], "other_optical_frequencies_cm-1": [84, 106, 111, 117, 163, 205, 224, 240, 335, 347, 400, 427, 453, 492, 513, 544, 639, 665], "highest_polar_longitudinal_frequency_cm-1": 643}, "structure": {"cell": {"a": 12.556, "b": 6.561, "c": 5.521, "beta": 110.33}, "sites": [["Ba", "4i", 0.2811, 0, 0.8343], ["Hf", "2a", 0, 0, 0], ["Hf", "4h", 0, 0.2616, 0.5], ["O", "4i", 0.0907, 0, 0.402], ["O", "4i", 0.3995, 0, 0.5268], ["O", "8j", 0.0947, 0.2153, 0.8855]], "relaxed_in": "r²SCAN", "starting_structure": "a calculated one from the Alexandria database"}, "ground_state": {"method": "r²SCAN", "program": "dft", "energy_above_hull_meV_per_atom": 104, "magnetic_order": "none"}, "notes_on_the_results": {"notes": ["Of the 12.0 that the ions add to the mean permittivity, 2.45 comes from the vibration at 271 cm⁻¹ (kinetic energy 85% O and 15% Hf), 1.97 from that at 267 cm⁻¹ (82% O and 18% Hf) and 1.74 from that at 134 cm⁻¹ (66% Ba, 17% Hf and 17% O). The lowest vibration that adds 0.1 or more is at 105 cm⁻¹ (58% Ba and 40% Hf), and adds 0.14. The polar vibrations' mean frequency, weighted by what each adds and taken over inverse squares, is 201 cm⁻¹.", "The lowest optical vibration's kinetic energy is 63% Hf and 33% Ba, and the highest one's 100% O.", "The structure's symmetry forbids piezoelectricity."]}, "run_times": {"this_property": ["r²SCAN DFPT Γ-point phonons, permittivity and Born charges with their ground state (13 atoms, 48 k-points, further k-points of its own for the field's response): 4 s on one H100 GPU."]}}